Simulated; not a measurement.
{"formula": "AgCuIn2S4", "space_group": "I-4", "property": "electric field gradients and quadrupole couplings", "method": {"name": "r²SCAN", "program": "dft", "known_error": "In our tests on 74 crystals, 83 quadrupole couplings of various elements lay typically 10% from the measured ones, and within 25% four times in five, though small ones can be far off."}, "notes": ["The gradients are for atoms at rest. Vzz is the tensor's principal value of largest size. A coupling is the size of eQVzz/h, for the isotope's tabulated quadrupole moment Q (Stone, IAEA, INDC(NDS)-0833, 2021). A site's number counts its element's sites in the structure's order.", "Spin–orbit coupling is left out, which can move the gradients at and beside In. In our tests it moved some heavy elements' by next to nothing, and Bi's in Bi₂Se₃ by over half.", "The remaining notes are on the crystal's structure and ground state.", "r²SCAN puts Cu's and Ag's filled d levels too high, so such a compound's gap is typically 0.6 to 1.1 eV too narrow, and can close."], "values": {"sites": {"Ag": {"Vzz_1e21_V_per_m2": -0.33, "asymmetry": 0.0}, "Cu": {"Vzz_1e21_V_per_m2": 1.11, "asymmetry": 0.0, "Vzz_axis": "along c", "isotope": "63Cu", "quadrupole_coupling_size_MHz": 5.91, "highest_NQR_line_MHz": 2.95}, "In1": {"Vzz_1e21_V_per_m2": -3.95, "asymmetry": 0.0, "isotope": "115In", "quadrupole_coupling_size_MHz": 73.7, "highest_NQR_line_MHz": 12.3}, "In2": {"Vzz_1e21_V_per_m2": 2.62, "asymmetry": 0.0, "isotope": "115In", "quadrupole_coupling_size_MHz": 48.9, "highest_NQR_line_MHz": 8.16}, "S": {"Vzz_1e21_V_per_m2": -6.95, "asymmetry": 0.69, "isotope": "33S", "quadrupole_coupling_size_MHz": 11.7, "highest_NQR_line_MHz": 6.28}}}, "structure": {"cell": {"a": 5.67, "c": 11.361}, "sites": [["Ag", "2a", 0, 0, 0], ["Cu", "2c", 0, 0.5, 0.25], ["In", "2b", 0, 0, 0.5], ["In", "2d", 0, 0.5, 0.75], ["S", "8g", 0.2318, 0.2588, 0.3668]], "relaxed_in": "r²SCAN", "starting_structure": "a calculated one from the Materials Project"}, "ground_state": {"method": "r²SCAN", "program": "dft", "energy_above_hull_meV_per_atom": 6, "magnetic_order": "none"}, "notes_on_the_results": {"notes": ["By Löwdin's projections, Cu's d orbitals hold 9.81 electrons, and dxy + dx²−y² − (dxz + dyz)/2 − dz² is +0.01, with z along the axis of Vzz. These counts move charge from anions to cations, so they compare only between sites with like neighbours, and to about 0.03 electron. A positive imbalance makes Vzz more positive, but uneven p orbitals, which aren't counted, often outweigh it."]}, "run_times": {"this_property": ["r²SCAN single point with electric field gradients (8 atoms, 200 k-points): 15 s on 4 vCPUs (Intel Xeon).", "r²SCAN single point (8 atoms, 200 k-points): 16 s on 4 vCPUs (Intel Xeon).", "Together these used 2.1 vCPU-minutes."]}}